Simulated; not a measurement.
{"formula": "MgInSb", "space_group": "Pnma", "property": "effective masses", "method": {"name": "r²SCAN+rVV10 without spin–orbit coupling or phonons, as the bare bands' conductivity masses, averaged over each edge's carriers at 300 K", "program": "The DFT code and BoltzTraP2 26.3.1", "known_error": "In our tests against HSE06 with spin–orbit coupling, r²SCAN's mean masses were 8% off for the electrons of 12 semiconductors and 13% off for the holes of nine, which were mostly too light."}, "notes": ["A carrier's mass is the harmonic mean over directions.", "The distance to the next band is the least at one k-point, among the states within 0.1 eV of the edge.", "Spin–orbit coupling on its heavy atoms can change the masses markedly.", "Coordinates of k are in the reciprocal axes of the conventional cell."], "caution": "The crystal's structure or ground state is in some doubt; see the notes after the results.", "structure": {"cell": {"a": 9.258, "b": 4.748, "c": 7.586}, "sites": [["Mg", "4c", 0.1295, 0.25, 0.0726], ["In", "4c", 0.0554, 0.25, 0.6145], ["Sb", "4c", 0.3204, 0.25, 0.3654]], "relaxed_in": "r²SCAN+rVV10", "starting_structure": "a calculated one from the Alexandria database"}, "values": {"electron_mass_mₑ": 0.21, "electron_masses_by_direction_mₑ": {"along c": 0.15, "along a": 0.23, "along b": 0.32}, "electron_density_of_states_mass_mₑ": 0.61, "effective_density_of_conduction_states_at_300_K_per_cm3": 1.2e+19, "conduction_bottom_at": "near k = (0, 0.49, 0.37)", "distance_to_the_next_conduction_band_eV": 0.0, "hole_mass_mₑ": 0.27, "hole_masses_by_direction_mₑ": {"along b": 0.11, "along a": 0.92, "along c": 0.96}, "hole_density_of_states_mass_mₑ": 1.2, "effective_density_of_valence_states_at_300_K_per_cm3": 3.2e+19, "valence_top_at": "near k = (0, 0.2, 0)", "distance_to_the_next_valence_band_eV": 0.06}, "ground_state": {"method": "r²SCAN+rVV10", "program": "dft", "energy_above_hull_meV_per_atom": 65, "magnetic_order": "none"}, "notes_on_the_results": {"notes": ["The remaining notes are on the crystal's structure and ground state.", "In r²SCAN+rVV10, a gap as narrow as this crystal's is often half the real one, or less."]}, "run_times": {"this_property": ["r²SCAN+rVV10 single point with band energies, 6 runs (12 atoms, 72 k-points): from 9 s (bands at 40 k-points) to 33 s (bands at 320 k-points) on 16 vCPUs (AMD EPYC), summing to 2.3 min.", "BoltzTraP2, band interpolation and Boltzmann transport (12 atoms, 6 bands, 756 irreducible k-points): 15 s on 4 vCPUs (AMD EPYC).", "Together these used 38 vCPU-minutes."]}}